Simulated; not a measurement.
{"formula": "CsHS2O7", "space_group": "P-1", "property": "lattice thermal conductivity", "of": {"temperature_K": 300}, "method": {"name": "the phonons' Boltzmann equation with three-phonon, four-phonon and isotope scattering, and wave-like tunnelling between branches, on forces from r²SCAN", "program": "The DFT code, phono3py 4.13 and FourPhonon 1.3, with our own scripts for the force constants", "known_error": "In our tests near 300 K, some in PBEsol, crystals that were too anharmonic for this method or had imaginary modes came out at 0.3 to 4 times the measured value."}, "notes": ["The crystal is taken as perfectly ordered, and any mixing of its elements on one kind of site, as in a solid solution, would usually lower the conductivity, and greatly if their masses differ widely.", "Wavevectors q are in the reciprocal axes of the conventional cell.", "The remaining notes are on the crystal's structure and ground state.", "The gap in r²SCAN is typically 20 to 30% too narrow, by our tests."], "caution": "Some of these results are doubtful; see the notes after them.", "values": {"conductivity_W_per_m_K": null}, "structure": {"cell": {"a": 5.422, "b": 7.992, "c": 8.808, "alpha": 93.66, "beta": 103.41, "gamma": 106.1}, "sites": [["Cs", "2i", 0.202, 0.3117, 0.1364], ["H", "2i", 0.1856, 0.8902, 0.3453], ["S", "2i", 0.1506, 0.3056, 0.6175], ["S", "2i", 0.482, 0.1383, 0.8208], ["O", "2i", 0.1001, 0.8534, 0.4339], ["O", "2i", 0.157, 0.4047, 0.7606], ["O", "2i", 0.1847, 0.3893, 0.4831], ["O", "2i", 0.2399, 0.0318, 0.849], ["O", "2i", 0.3524, 0.9589, 0.2282], ["O", "2i", 0.3731, 0.7085, 0.0641], ["O", "2i", 0.3903, 0.2202, 0.6521]], "relaxed_in": "r²SCAN", "starting_structure": "a calculated one from the Materials Project"}, "ground_state": {"method": "r²SCAN", "program": "dft", "energy_above_hull_meV_per_atom": 0, "magnetic_order": "none"}, "notes_on_the_results": {"notes": ["The conductivity isn't settled, since the calculation gives its phonons a mean width of 24.8% of their frequencies, counting none as over 100%, which is too wide for the method, whose limit is 8%. That width may be the method's error, since the crystal has stiff bonds, with phonons up to 2866 cm⁻¹, and where such bonds swing, as in a molecular ion, this method can overstate four-phonon scattering. Without four-phonon scattering, whose calculated rates are unsure once they are so high, the mean width would be 5.8%. The fitted force constants give no imaginary phonon.", "The solution itself came to 0.76 W/(m K), as a mean over directions. That and the figures below may be far off, and count as no values. In our tests, crystals that were too anharmonic mostly came out at 0.4 to 0.9 times their measured conductivities, but CuI at 4 times. The force constants were fitted to the forces in 142 randomly displaced supercells, with Born charges found by perturbation theory with r²SCAN.", "By direction, the solution came to 0.81 W/(m K) along a, 0.60 along b and 0.92 along c, and its principal values are 0.54, 0.63 and 1.11. The lowest lies 45° from a.", "The heat capacity is 1.59 MJ/(m³ K). In displacements as large as classical thermal motion's, the cubic forces are 14% of the harmonic ones. The strongest bonds set that figure, which says little of a loosely held atom. Over all the modes, most of which carry little heat, the phonons' widths are on average 24.8% of their frequencies, and would be 5.8% without four-phonon scattering. Four-phonon collisions make 53% of the scattering of those that carry the heat.", "Half of the heat is carried by phonons below 35 cm⁻¹, and nine tenths below 568, in a spectrum that reaches 2866 and whose widest gap runs from 1432 to 2795. Half is carried by free paths of over 1.1 nm, in modes that hold 1.9% of the heat capacity. Half is carried by phonons that are faster than 1.3 km/s, and half by those that live longer than 0.98 ps. These medians follow whichever modes still carry the heat, so more scattering can raise them. Those figures are of the mean over directions. In the worst one, half of the heat is carried by modes that hold 1.4% of the heat capacity, and the carriers' velocities have a median component that way of 0.95 km/s, and their lifetimes a median of 0.95 ps. In the best, those are 2.0%, 0.88 km/s and 0.83 ps.", "By frequency, in steps of 100 cm⁻¹ from zero, the shares of the heat are 69, 5, 0, 1, 1 and 19%, with 5% above 600. By branch, counted from the lowest at each wavevector, the first 6 carry 15, 19, 17, 4, 3 and 2%, and the other 60 together 39%.", "These are the 8 modes with the largest shares of the heat on this mesh of 315 wavevectors, each with its number of equivalent wavevectors, its frequency, speed and lifetime, and their joint share: branch 3 at q = (1/9, 0, 0), ×2, 22 cm⁻¹, 2.9 km/s, 3.2 ps, 3.2%; branch 3 at q = (0, 1/7, 0), ×2, 18 cm⁻¹, 2.7 km/s, 3.6 ps, 2.7%; branch 2 at q = (0, 1/7, 0), ×2, 10 cm⁻¹, 1.8 km/s, 7.6 ps, 2.5%; branch 1 at q = (0, 1/7, 0), ×2, 7 cm⁻¹, 1.4 km/s, 11 ps, 2.4%; branch 3 at q = (1/9, −1/7, 0), ×2, 24 cm⁻¹, 2.7 km/s, 2.2 ps, 1.9%; branch 2 at q = (1/9, −1/7, 0), ×2, 14 cm⁻¹, 1.7 km/s, 4.9 ps, 1.8%; branch 2 at q = (1/9, 0, 0), ×2, 13 cm⁻¹, 1.7 km/s, 4.5 ps, 1.6%; branch 1 at q = (1/9, −1/7, 0), ×2, 7 cm⁻¹, 1.6 km/s, 4.4 ps, 1.4%. The modes nearest Γ also stand for the longer waves that the mesh misses, so their shares, and those of the lowest frequencies, depend on the mesh. The four-phonon rates are sampled at random, so the lifetime and share of a mode that is scattered mostly that way can be far off.", "It would be 24% higher without four-phonon scattering, the same with one isotope of each element, and the same by relaxation times, which treat every collision as resisting the flow. Tunnelling between modes gives 85% of it, or 0.65 W/(m K), which is left out of the shares of the heat above. In grains of 100 nm, whose walls scatter every phonon, it is 0.76 W/(m K), or 100% as much. That includes 0.65 W/(m K) of tunnelling, which was calculated again with the walls' scattering added to the modes' widths. Of the heat in those grains, tunnelling aside, half is carried below 37 cm⁻¹ and nine tenths below 569, and the lowest three branches carry 50%. With tunnelling, the conductivity within such a grain is 0.81 W/(m K) along a, 0.60 along b and 0.92 along c. Tunnelling isn't calculated again for the mean values without four-phonon scattering and with one isotope of each element, but is held at 0.65 W/(m K).", "By the fitted force constants, the lowest optical mode at Γ is 33 cm⁻¹, with 51% of its kinetic energy on Cs, 31% on O and 18% on S; and the lowest mode of the waves that double the cell, at q = (0, 0, 1/2), is 14 cm⁻¹, with 47% of its kinetic energy on Cs, 34% on O and 19% on S. Under 40 cm⁻¹ the fit can be off by tens of cm⁻¹, and can hide a weak instability. A mode can be low because its atoms are heavy, so these shares needn't show which atom is held most loosely.", "At 300 K its phonons are strongly damped. Heat then also shifts their frequencies, which is left out, and can change the value by a third or more. The widths and the four-phonon share may be too high, and the conductivity too low, since the crystal has stiff bonds, with phonons up to 2866 cm⁻¹, and where such bonds swing, as in a molecular ion, this method can overstate four-phonon scattering. Hydrogen's zero-point motion is large, and its effect on the force constants is left out. In our test, r²SCAN gave LiH 1.5 times its measured conductivity, and NaH 3 times a pressed pellet's.", "In its harmonic spectrum, by frozen waves, a mode at Γ or on the zone's boundary is too soft, beside the calculation's noise, to be sure of its frequency or that it's real."]}, "run_times": {"this_property": ["Drawing of randomly displaced supercells: 3 s on 4 vCPUs (AMD EPYC).", "r²SCAN single point, 144 runs: from 6 s (88 atoms, 3 k-points) to 22 s (110 atoms, 6 k-points) on 16 vCPUs, summing to 28 min.", "r²SCAN single point, 2 runs (66 atoms, 3 k-points): 13 to 17 s each on 4 vCPUs (AMD EPYC).", "r²SCAN DFPT permittivity and Born charges with their ground state (22 atoms, 32 k-points, further k-points of its own for the field's response): 25 s on 16 vCPUs (AMD EPYC).", "phono3py and FourPhonon, phonon Boltzmann transport with three-phonon scattering and randomly sampled four-phonon processes, after a fit of force constants to given forces (22 atoms, 315 three-phonon q-points): 27 min on 16 vCPUs (AMD EPYC).", "Together these used 15 vCPU-hours."]}}